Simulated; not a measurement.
{"formula": "CuAlTeS", "space_group": "Cc", "property": "Seebeck coefficient against doping and temperature", "of": {"carriers": "holes"}, "method": {"name": "Boltzmann equation at a constant relaxation time, on r²SCAN's bands with spin–orbit coupling", "program": "The DFT code and BoltzTraP2 26.3.1", "known_error": "In our only tests with gaps over 1 eV in r²SCAN, on three oxides and TiCoSb, whose gaps reach 2.2 eV, it fell short of all 14 measured coefficients, typically by a third."}, "notes": ["BoltzTraP2 interpolated the bands from 410 k-points that symmetry leaves distinct, and misses further points near the edges by about 1 meV.", "Each mass is that of one parabolic band with as many holes and the same conductivity or Seebeck coefficient.", "The values without an axis are for grains of all orientations side by side. In so low a symmetry the axes are the conductivity's principal ones, which are found anew at each doping and temperature.", "While one sign of carrier conducts, the coefficient depends on how the relaxation time changes with energy, and not on its length. The second set of values has scattering in proportion to the density of states, which in doped crystals missed measurements by more, nearly always falling short, and sometimes had the wrong sign.", "Doping only moves the Fermi level in the static crystal's bands, which is crude at 10²¹ per cm³. Phonon drag and polarons are left out, and whether the crystal can be so doped or so heated isn't calculated.", "The remaining notes are on the crystal's structure and ground state.", "r²SCAN puts Cu's and Ag's filled d levels too high, so such a compound's gap is typically 0.6 to 1.1 eV too narrow, and can close."], "caution": "Some of these results are doubtful; see the notes after them.", "values": {"net_doping_per_cm3": [1e+18, 1e+19, 1e+20, 1e+21], "seebeck_coefficient_microvolt_per_K": {"300 K": [449, 258, 107, 70], "600 K": [582, 387, 213, 121], "900 K": [688, 491, 304, 163]}, "seebeck_coefficient_with_scattering_by_density_of_states_microvolt_per_K": {"300 K": [376, 187, 44, -32], "600 K": [483, 287, 108, -13], "900 K": [563, 365, 175, 25]}, "seebeck_coefficient_by_axis_microvolt_per_K": {"best conducting": {"300 K": [446, 254, 99, 45], "600 K": [562, 366, 188, 90], "900 K": [655, 458, 270, 133]}, "second": {"300 K": [460, 269, 121, 66], "600 K": [601, 405, 230, 124], "900 K": [705, 508, 320, 173]}, "third": {"300 K": [452, 262, 124, 124], "600 K": [647, 453, 288, 176], "900 K": [764, 567, 377, 204]}}, "conductivity_over_relaxation_time_1e18_per_ohm_m_s": {"300 K": [0.047, 0.46, 3.8, 21], "600 K": [0.034, 0.33, 3.0, 18], "900 K": [0.023, 0.23, 2.2, 16]}, "conductivity_over_relaxation_time_by_axis_1e18_per_ohm_m_s": {"best conducting": {"300 K": [0.097, 0.94, 7.5, 29], "600 K": [0.064, 0.63, 5.4, 26], "900 K": [0.039, 0.38, 3.5, 21]}, "second": {"300 K": [0.029, 0.29, 2.6, 18], "600 K": [0.024, 0.24, 2.2, 15], "900 K": [0.018, 0.18, 1.7, 13]}, "third": {"300 K": [0.015, 0.14, 1.2, 15], "600 K": [0.013, 0.13, 1.3, 14], "900 K": [0.013, 0.13, 1.3, 13]}}, "undoped_seebeck_coefficient_microvolt_per_K": {"900 K": -524}, "undoped_seebeck_coefficient_with_scattering_by_density_of_states_microvolt_per_K": {"900 K": -616}, "undoped_seebeck_coefficient_by_axis_microvolt_per_K": {"best conducting": {"900 K": -269}, "second": {"900 K": -630}, "third": {"900 K": -775}}, "undoped_conductivity_over_relaxation_time_1e18_per_ohm_m_s": {"900 K": 9.7e-05}, "undoped_conductivity_over_relaxation_time_by_axis_1e18_per_ohm_m_s": {"best conducting": {"900 K": 0.00012}, "second": {"900 K": 8.7e-05}, "third": {"900 K": 8.5e-05}}, "undoped_carriers_of_each_sign_per_cm3": {"900 K": 1200000000000000.0}, "fermi_level_below_the_valence_band_top_eV": {"300 K": [-0.07, -0.01, 0.09, 0.26], "600 K": [-0.21, -0.09, 0.04, 0.22], "900 K": [-0.4, -0.22, -0.04, 0.18]}, "conductivity_mass_in_electron_masses": {"300 K": [0.6, 0.61, 0.75, 1.4], "600 K": [0.84, 0.85, 0.95, 1.5], "900 K": [1.2, 1.2, 1.3, 1.8]}, "seebeck_mass_in_electron_masses": {"300 K": [0.71, 0.72, 0.84, 2.4], "600 K": [1.0, 1.0, 1.2, 2.3], "900 K": [1.5, 1.5, 1.6, 2.3]}, "highest_power_factor_over_relaxation_time_1e10_W_per_m_K2_s": {"300 K": 10, "600 K": 27, "900 K": 42}, "doping_at_that_power_factor_per_cm3": {"300 K": 1e+21, "600 K": 1e+21, "900 K": 1e+21}, "seebeck_coefficient_at_that_power_factor_microvolt_per_K": {"300 K": 70, "600 K": 121, "900 K": 163}, "with_a_coefficient_of_at_least_100_microvolt_per_K": {"highest_power_factor_over_relaxation_time_1e10_W_per_m_K2_s": {"300 K": 4.3}, "doping_at_that_power_factor_per_cm3": {"300 K": 8e+19}, "seebeck_coefficient_at_that_power_factor_microvolt_per_K": {"300 K": 120}}, "gap_of_these_bands_eV": 1.8}, "structure": {"cell": {"a": 8.003, "b": 8.001, "c": 6.83, "beta": 124.73}, "sites": [["Cu", "4a", 0, 0.1511, 0], ["Al", "4a", 0.0449, 0.3941, 0.4986], ["Te", "4a", 0.148, 0.121, 0.7497], ["S", "4a", 0.15, 0.3788, 0.249]], "relaxed_in": "r²SCAN", "starting_structure": "a calculated one from the Open Quantum Materials Database"}, "ground_state": {"method": "r²SCAN", "program": "dft", "energy_above_hull_meV_per_atom": 45, "magnetic_order": "none"}, "notes_on_the_results": {"notes": ["The bands have a gap of 1.80 eV, against a gap of 1.82 eV without spin–orbit coupling.", "Within 0.3 eV of their top, the valence bands have maxima at Γ (one valley), at Γ (one valley, 0.24 eV lower) and at the zone-boundary point k = (0, 1, 0) (one valley, 0.25 eV lower). Here k is in the reciprocal axes of the conventional cell. Valleys with a barrier of under 15 meV between them count as one.", "The undoped values hang on the gap, and the coefficient above all on the assumption that electrons and holes have the same relaxation time. At 900 K they hold only for a perfect crystal, since a real one's defects can outnumber so few carriers. At 900 K the coefficient can be tens of μV/K off, since the sums count no state over 18 kT from the Fermi level. At 300 and 600 K the gap is too wide for the sums to give them.", "The highest power factor is sought among the dopings of 10¹⁷ to 10²¹ per cm³ that give the coefficient the carriers' own sign, and leave the Fermi level within 0.5 eV of the gap. At 300, 600 and 900 K it is still rising at one of those limits. At 300 K its coefficient is under 100 μV/K in size, so the carriers' own conduction of heat would leave a poor thermoelectric."]}, "run_times": {"this_property": ["r²SCAN+SOC single point with band energies, 4 runs (8 atoms, 60 k-points): from 10 s (bands at 5 k-points) to 43 s (bands at 211 k-points) on 16 vCPUs (AMD EPYC), summing to 1.8 min.", "BoltzTraP2, band interpolation and Boltzmann transport (8 atoms, 18 bands, 410 irreducible k-points): 35 s on 4 vCPUs (Intel Xeon).", "BoltzTraP2, band interpolation and search for valleys (8 atoms, 18 bands, 410 irreducible k-points): 30 s on 4 vCPUs (AMD EPYC).", "Together these used 34 vCPU-minutes."]}}